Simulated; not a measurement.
{"formula": "Sr2CuGaO3S", "space_group": "P4/nmm", "property": "point defect", "of": {"defect": "O vacancy", "site": ["O", "4f", 0.75, 0.25, 0.2884]}, "method": {"name": "HSE06 supercell at one k-point, with the atoms held where r²SCAN left them after a search in PBEsol, and corrected for its size", "program": "VASP 6.6.1, with our DFT code for the band gap and the permittivities, and pydefect 0.10.1 for the correction", "known_error": "Seven anion vacancies' levels were 0.5 eV from measured ones on average."}, "notes": ["The remaining notes are on the crystal's structure and ground state.", "r²SCAN puts Cu's and Ag's filled d levels too high, so such a compound's gap is typically 0.8 to 1.5 eV too narrow, and can close."], "caution": "Some of these results are doubtful; see the notes after them.", "structure": {"origin_choice": 2, "cell": {"a": 3.858, "c": 15.749}, "sites": [["Sr", "2c", 0.25, 0.25, 0.1843], ["Sr", "2c", 0.25, 0.25, 0.4133], ["Cu", "2a", 0.75, 0.25, 0], ["Ga", "2c", 0.25, 0.25, 0.6884], ["O", "2c", 0.25, 0.25, 0.5693], ["O", "4f", 0.75, 0.25, 0.2884], ["S", "2c", 0.25, 0.25, 0.9099]], "relaxed_in": "r²SCAN", "starting_structure": "a calculated one from the Materials Project"}, "values": {"host_band_gap_eV": 2.06, "stable_charges": [2, 1, 0], "further_charges_may_be_stable": true, "transition_levels": [{"charges": "+2/+1", "above_valence_band_eV": 1.01, "below_conduction_band_eV": 1.06}, {"charges": "+1/0", "above_valence_band_eV": 1.01, "below_conduction_band_eV": 1.05}]}, "ground_state": {"method": "r²SCAN", "program": "our DFT code", "energy_above_hull_meV_per_atom": 15, "magnetic_order": "none"}, "notes_on_the_results": {"notes": ["Charges from +2 to 0 were calculated, in a supercell of 128 atoms whose images lie 10.9 Å apart. There, at one mean-value k-point, away from Γ, VASP relaxed eight defect structures with PBEsol, and then, with r²SCAN, the best at each charge that the defect held. A relaxation stops, often at its first step in the second functional, once it is predicted to gain under 4 meV more in the first or 8 meV in the second, and that gain is counted. One that runs out of steps may have up to 50 meV left. The size correction (after Kumagai and Oba) uses a static permittivity of 13.2 to 16.0 by axis. Of two sites it is on the one that is lowest at a charge of +2, by 0.77 eV in PBEsol. Its other charges were started only there, and on another site its levels may differ.", "VASP then ran HSE06 on three of the defect's structures and on the perfect cell, with the atoms held. Those are the states that were stable in r²SCAN or might become so, and the hybrid hasn't tested any other charge. The valence-band top is the perfect cell's highest level, moved by r²SCAN's step from its k-point to the true top, and the gap of 2.1 eV is HSE06's by our DFT code.", "As the Fermi level rises through the gap, the defect's charge goes from +2 to +1, then 0. (+2/+1) lies 1.01 eV above the valence-band top and 1.06 eV below the conduction-band bottom. (+1/0) lies 1.01 eV above the valence-band top and 1.05 eV below the conduction-band bottom. No negative state was found to be stable in the gap.", "Counting from the valence-band top, the study from r²SCAN's energies, in the same gap, has (+2/+1) at 0.93 eV; (+1/0) at 1.01 eV.", "At a charge of +2, its 2 nearest Ga (at first 1.96 Å away) move about 0.25 Å outwards. At a charge of +1, with one unpaired electron and 43% of the atoms' spin on two Ga and two O, its 2 nearest Ga (at first 1.96 Å away) move about 0.1 Å outwards. At a charge of 0, its 2 nearest Ga (at first 1.96 Å away) move about 0.1 Å inwards.", "No run was made at a negative charge, since the search stops where PBEsol shows no level of the defect's own for more electrons, so such a state isn't ruled out.", "The charge +1 is stable by only 0.01 eV, which is within this method's error, so it may not be stable at all."]}, "run_times": {"this_property": ["Our DFT code, r²SCAN single point (16 atoms, 36 k-points): 10 s on 4 vCPUs (AMD EPYC).", "Our DFT code, HSE06 single point (16 atoms, 98 k-points): 77 s on 16 vCPUs (AMD EPYC).", "Our DFT code, r²SCAN single point with band energies (16 atoms, 98 k-points, bands at 4 k-points): 14 s on 4 vCPUs (AMD EPYC).", "Our DFT code, r²SCAN DFPT Γ-point phonons, permittivity and Born charges with their ground state (16 atoms, 98 k-points, further k-points of its own for the field's response): 64 s on 16 vCPUs (AMD EPYC).", "pydefect, finite-size charge corrections, 9 runs: 2 to 3 s each on 4 vCPUs (AMD EPYC), summing to 22 s.", "Its runs, timed or not, include those on the perfect crystal, and the semilocal search for the defect's structures."]}}